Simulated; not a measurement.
{"formula": "CaBi2F12", "space_group": "P-1", "property": "refractive index and optical absorption", "method": {"name": "r²SCAN+rVV10 by independent particles, moved to HSE06's gap, without excitons, local fields, phonons or spin–orbit coupling", "program": "dft", "known_error": "In our tests on 54 crystals with direct gaps over 1.2 eV, it missed the refractive index measured below the gap by 3% on average, while Abbe numbers were about a quarter too high, and absorption near the edge was often only half the measured."}, "notes": ["Local fields would lower the index and the absorption most for light polarised perpendicular to its layers. In our tests on four layered semiconductors, that index less the one within the layers was 0.2 to 0.6 too high, so a large birefringence may be half the real one, and a small one many times too small or of the wrong sign. If p, d or f levels of Bi form a band edge, spin–orbit coupling mixes them, which can brighten a weak or forbidden transition, though not one that parity forbids, and can shrink the spread between polarisations.", "The onsets rest on HSE06's gap, which is too narrow in such halides, and leave out excitons, which lower a real edge and so take back part of that error. In our tests on five, that gap lay from 1.5 eV under the measured edge of absorption to 0.3 above it.", "The remaining notes are on the crystal's structure and ground state.", "The gap of a halide in r²SCAN+rVV10 is typically 25 to 35% too narrow, by our tests."], "structure": {"cell": {"a": 5.082, "b": 5.732, "c": 8.792, "alpha": 104.57, "beta": 91.19, "gamma": 115.88}, "sites": [["Ca", "1a", 0, 0, 0], ["Bi", "2i", 0.2259, 0.4734, 0.7163], ["F", "2i", 0.1864, 0.7316, 0.6163], ["F", "2i", 0.1999, 0.7559, 0.2877], ["F", "2i", 0.2156, 0.7254, 0.9275], ["F", "2i", 0.2892, 0.2653, 0.8595], ["F", "2i", 0.2976, 0.2461, 0.531], ["F", "2i", 0.3304, 0.2846, 0.2187]], "relaxed_in": "r²SCAN+rVV10", "starting_structure": "a guess, made by putting other elements into another crystal's structure, and relaxing or resizing it with learned potentials"}, "values": {"refractive_index_at_long_wavelengths": 1.56, "electronic_permittivity": 2.44, "refractive_index_at_589_nm": 1.58, "refractive_index_at_589_nm_by_polarisation": {"at 45° from c": 1.57, "at 40° from b": 1.59, "at 38° from a": 1.59}, "birefringence_at_long_wavelengths": 0.024, "birefringence_at_589_nm": 0.027, "abbe_number": 38, "onset_of_direct_absorption_at_1_per_μm_eV": 5.03, "onset_above_band_gap_eV": 0.03, "onset_of_direct_absorption_at_10_per_μm_eV": 5.3, "direct_absorption_at_589_nm_per_μm": 0, "efficiency_of_an_ideal_solar_cell_0.5_μm_thick_by_direct_absorption_percent": 0.0}, "ground_state": {"method": "r²SCAN+rVV10", "program": "dft", "energy_above_hull_meV_per_atom": 0, "magnetic_order": "none"}, "notes_on_the_results": {"notes": ["Every transition is moved up by 1.47 eV, which makes the least direct gap 4.99 eV, as in HSE06. That is also its band gap.", "The transition across r²SCAN+rVV10's least direct gap, at Γ, is weak: its Kane energy 2|p|²/m is 0.39 eV, as a mean over polarisations. The first transition at that point whose mean Kane energy is 1 eV or more lies 3.02 eV higher.", "Some polarisation reaches 1 per μm at 4.99 eV, and at 5.09 eV all of them do, a spread of 0.10 eV. The first polarisation lies at 44° from a and the last at 34° from b, 87° apart.", "Up to 12 eV, the mean ε₂, smoothed, has peaks of 1.5 at 6.3 eV and 7.2 at 8.7 eV."]}, "run_times": {"this_property": ["HSE06 single point with band energies (15 atoms, 24 k-points, bands at 6 k-points): 21 s on 16 vCPUs (AMD EPYC).", "r²SCAN+rVV10 single point with independent-particle optics, 2 runs (15 atoms, 90 k-points): 12 s (1 k-point for the optics, 32 empty bands) and 80 s (52 empty bands) on 16 vCPUs (AMD EPYC).", "Together these used 30 vCPU-minutes."]}}